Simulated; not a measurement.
{"formula": "Ni2AuGa2", "space_group": "P4/mbm", "property": "relaxed structure and formation energy", "method": {"name": "r²SCAN", "program": "dft", "known_error": "On alloys and other crystals with few anions or none in our tests, it missed measured formation enthalpies by 0.05 eV per atom and volumes by 1.5% on average. Its competing phases and elements may have used any of our builds. Put on one zero, their energies agreed within 0.13 meV per atom in nine of ten, but about one magnetic run in fifty ended in another state."}, "notes": ["A learned potential took the relaxation's first steps, and DFT finished it. No distortion of lower symmetry was looked for, except any that an order of spins or orbitals brings, so the crystal may be unstable against one.", "The values with spin–orbit coupling rest on a further run, with no atom moved. All the others leave it out.", "The hull is built from a list of measured and predicted phases of these elements, in the same method. Most of those were relaxed by a learned potential and then loosely by DFT, which in a few left the potential's cell as it was.", "In our tests the cohesive energies of 22 transition metals missed by 0.4 eV per atom on average, and a compound carries its elements' errors in proportion.", "The states at the Fermi level are averaged over about 0.1 eV.", "The formation energy is relative to ferromagnetic fcc Ni, fcc Au and α-Ga.", "Our list of phases has no other structure of this formula, so none was compared."], "values": {"formation_energy_eV_per_atom": -0.253, "energy_above_hull_meV_per_atom": 69, "cohesive_energy_eV_per_atom": 3.93, "band_gap_eV": 0.0, "states_at_fermi_level_per_eV_per_atom": 0.4, "unenhanced_sommerfeld_coefficient_mJ_per_K2_per_mol_of_atoms": 0.95, "density_g_per_cm3": 11.29, "volume_Å3_per_atom": 13.34, "magnetic_order": "none", "formation_energy_with_spin_orbit_eV_per_atom": -0.258, "band_gap_with_spin_orbit_eV": 0.0, "states_at_fermi_level_with_spin_orbit_per_eV_per_atom": 0.4, "dimensions_of_bonding": 3, "is_polar": false, "nearest_neighbours_Å": {"Ni–Ga": 2.46, "Au–Ga": 2.65}, "neighbours": {"Ni": "6 Ga (4 at 2.46 and 2 at 2.47 Å), 3 Ni (2 at 2.79 and 1 at 2.87 Å) and 4 Au at 2.99 Å", "Au": "4 Ga at 2.65 Å, 2 Au at 2.79 Å and 8 Ni at 2.99 Å", "Ga": "6 Ni (4 at 2.46 and 2 at 2.47 Å), 2 Au at 2.65 Å and 3 Ga (2 at 2.79 and 1 at 2.84 Å)"}, "lowest_mixture_of_other_formulas": [{"formula": "NiGa", "space_group": "P6/mmm", "share_of_atoms": 0.8, "formation_energy_eV_per_atom": -0.402, "structure_is_by_analogy": true}, {"formula": "Au", "share_of_atoms": 0.2}], "energy_above_that_mixture_meV_per_atom": 69}, "structure": {"cell": {"a": 6.912, "c": 2.793}, "sites": [["Ni", "4g", 0.1466, 0.6466, 0], ["Au", "2b", 0, 0, 0.5], ["Ga", "4h", 0.3545, 0.8545, 0.5]], "relaxed_in": "r²SCAN", "before_relaxation": {"source": "a calculated one from the Alexandria database", "space_group": "P4/mbm", "cell": {"a": 7.026, "c": 2.813}, "sites": [["Ni", "4g", 0.1443, 0.6443, 0], ["Au", "2b", 0, 0, 0.5], ["Ga", "4h", 0.3519, 0.8519, 0.5]]}}, "notes_on_the_results": {"notes": ["The NiGa in the mixture lies 41 meV per atom below a measured form, which is in space group Pm-3m (COD 1523760).", "No lower state came from starting with parallel spins."]}, "run_times": {"relaxation_and_ground_state": ["The learned potential PET-OMat, first guess at the structure, which DFT may not use (10 atoms): 5 s on 4 vCPUs (AMD EPYC).", "r²SCAN single point, 5 runs (10 atoms): from 8 s (252 k-points, light settings) to 26 s (600 k-points) on 4 vCPUs (Intel Xeon), summing to 81 s.", "r²SCAN relaxation (10 atoms, 288 k-points, 5 steps): 27 s on 4 vCPUs (Intel Xeon).", "r²SCAN single point with band energies (10 atoms, 350 k-points, bands at 178 k-points): 12 s on 16 vCPUs (Intel Xeon).", "r²SCAN single point with density of states (10 atoms, 162 k-points, 1,296-point k-mesh for the density of states): 27 s on 4 vCPUs (Intel Xeon).", "r²SCAN+SOC single point with density of states (10 atoms, 162 k-points, 1,296-point k-mesh for the density of states): 15 s on 16 vCPUs (AMD EPYC).", "Together these used 17 vCPU-minutes."]}}